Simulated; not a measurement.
{"material": "amorphous SiO₂/largely crystalline HfO₂ with an oxide layer of 75% Eu and 25% Pr", "family": "dipole layers between amorphous silica and largely crystalline hafnia", "design": {"dopant": "Eu", "codopant": "Pr", "share": 25}, "added_cations_1e14_per_cm2": {"Eu": 5.44, "Pr": 1.81}, "method": "Learned potentials made this structure. NEP89 quenched the two films, and PET-MAD relaxed them, and then, with every mass set to 25 u, melted the middle of the stack at 5000 K, held it at 3200 K for 4.5 ps, cooled it to 1400 K in 9 ps and then to 100 K, and relaxed it. r²SCAN in VASP at 420 eV (PAW, Γ point, dipole correction) then relaxed it for up to 12 steps, towards 0.12 eV/Å. Atoms tagged 0 stayed where the potentials put them, and those tagged 2 moved as one body. A threshold shift is the vacuum step of a blank, which is the same stack with a layer of HfO₂, less this stack's. The learned potential is poor for open 4f shells, so it melted Y in place of Eu, and only the DFT relaxation tells the two apart. There Eu is trivalent, with its 4f electrons held in the core, so their levels are left out of the gap. The learned potential is poor for open 4f shells, so it melted La in place of Pr, and only the DFT relaxation tells the two apart. There Pr is trivalent, with its 4f electrons held in the core, so their levels are left out of the gap. Our DFT code has no PAW file of Eu, Gd or Yb with 4f in the core, so VASP calculated these cells. The undoped ones are our DFT code's.", "check_against_measurements": "This method missed its check: for six elements, differences between mean shifts were 0.32 V off, where 0.25 was allowed and predicting no change gives 0.44. That supports a large change's direction, and not its size. The other quantities are unchecked. No measured shift was compared for Eu. No measured shift was compared for Pr.", "limits": "There is no silicon channel, gate metal or fixed charge, and the layer was put at the interface by hand. The potentials have no explicit long-range electrostatics. PET-MAD's energies favour large dipoles more than r²SCAN's do, so it probably exaggerates differences between layers. The slab's free faces can set its gap. The melt's height is fixed by an assumed volume for each oxide, which the added thickness mostly repeats.", "note": "This is one small glass. Its step scatters from glass to glass by 0.6 to 1.2 V, depending on the layer, so only the mean of many is a prediction. A state's shares are of its weight inside VASP's PAW spheres, and another division would give other shares.", "caution": "Some of these results are doubtful; see the notes after them.", "zero_of_the_shifts": "The blank only adds HfO₂ to HfO₂, which should shift nothing, yet its vacuum step lies 0.26 ± 0.05 V from that of the stack with no layer, for an unknown cause. So the zero of these shifts is unsure by about that much, and those from the blank were mostly more negative than the measured ones.", "threshold_shift_of_all_cells_V": {"mean": -0.383, "standard_error": 0.066, "cells": 128, "mean_from_the_stack_with_no_layer": -0.118}, "r2SCAN": {"vacuum_step_hafnia_less_silica_eV": -1.376, "slab_gap_eV": 3.894, "highest_filled_state_shares": {"O": 0.9, "Si": 0.0, "Hf": 0.09, "Eu": 0.01, "Pr": 0.0}, "lowest_empty_state_shares": {"O": 0.2, "Si": 0.03, "Hf": 0.09, "Eu": 0.3, "Pr": 0.38}, "threshold_shift_V": 0.628, "largest_force_left_eV_per_angstrom": 0.121, "dopants": {"Eu": {"effective_coordination_number": 4.76, "oxygen_bond_angstrom": 2.261, "share_of_its_oxygens_on_Si": 0.33, "share_of_its_oxygens_on_Hf": 0.71}, "Pr": {"effective_coordination_number": 4.63, "oxygen_bond_angstrom": 2.399, "share_of_its_oxygens_on_Si": 0.8, "share_of_its_oxygens_on_Hf": 0.1}}, "Si_O_Si_bridges": 42, "oxygens_on_one_Si": 12, "O_O_bonds": 0}, "structure_from_the_learned_potentials": {"cell_angstrom": [10.5, 10.5, 29.0], "elements": "O Si Si O Si Si O O O O O O O O Si Si O Si O O Si O Si O O O O O O O O O Si Si Si Si O Si O O O O O O O O O Si Si Si O O Si O Si Si Si O O Si O Si O O O O O O O O Si O O O O Hf O Hf Hf O O Hf O O Hf O O O O O O O O O Hf O O O O Hf Hf O Hf Hf Hf O O Hf O Hf O O Hf Hf Hf O Hf O Hf Hf O Hf O O O O O O O O O O O O Hf O O Hf O O Hf Hf O O O O Eu Pr O O Eu O O Eu Eu O O Eu O O Pr Eu O O", "tags": "00111101010010011110101010000111100000111001111110000100010111100000100121211221211121122222111212121221122221222221121211111112212111122221121211111111111111111111", "positions_angstrom": [[3.792, 8.636, 7.467], [7.759, 6.128, 5.734], [9.789, 1.065, 9.208], [5.097, 6.118, 14.102], [0.071, 8.62, 8.73], [1.752, 1.14, 11.224], [2.529, 9.743, 5.538], [4.168, 5.542, 9.74], [0.84, 8.974, 7.342], [9.509, 7.451, 8.541], [9.82, 1.981, 7.87], [0.315, 0.647, 5.85], [5.052, 8.147, 9.815], [5.934, 2.507, 5.444], [5.158, 8.145, 8.209], [8.284, 9.064, 13.137], [6.836, 3.756, 12.072], [3.102, 1.651, 8.743], [0.546, 1.503, 10.133], [5.305, 6.587, 7.826], [7.53, 1.186, 14.791], [7.894, 6.068, 7.345], [4.649, 6.827, 10.684], [7.062, 10.428, 5.398], [5.999, 2.576, 9.93], [6.581, 5.103, 5.286], [7.075, 1.338, 7.596], [5.059, 8.904, 5.161], [7.426, 7.683, 5.325], [9.65, 8.202, 13.323], [6.971, 8.082, 13.433], [6.418, 0.011, 9.712], [5.932, 2.544, 11.557], [0.003, 4.905, 5.873], [1.467, 10.311, 6.623], [2.9, 5.617, 5.667], [6.392, 8.9, 7.466], [5.436, 4.038, 5.752], [3.471, 7.289, 11.698], [5.908, 6.42, 11.643], [8.546, 1.378, 10.204], [0.161, 3.307, 5.72], [8.515, 2.015, 5.547], [4.542, 2.375, 12.309], [1.72, 10.323, 12.154], [0.994, 8.254, 9.98], [2.604, 3.16, 8.958], [7.532, 0.295, 10.851], [6.055, 1.358, 8.842], [7.073, 1.446, 5.978], [10.377, 5.223, 7.472], [4.625, 1.343, 8.176], [3.629, 8.592, 5.832], [9.241, 5.05, 9.68], [6.535, 8.962, 5.827], [9.963, 1.967, 6.25], [4.356, 5.309, 8.091], [1.678, 2.485, 12.109], [9.2, 5.596, 5.152], [8.085, 3.999, 13.062], [3.046, 0.912, 10.238], [6.405, 6.535, 13.2], [9.71, 9.994, 8.98], [1.372, 5.433, 5.199], [4.016, 4.548, 5.08], [2.956, 5.472, 7.293], [5.168, 4.098, 7.367], [2.117, 0.875, 7.697], [9.529, 3.924, 12.403], [3.246, 7.139, 5.26], [9.157, 5.873, 8.325], [6.698, 1.106, 11.996], [4.287, 7.438, 23.92], [2.084, 7.477, 14.036], [0.79, 10.252, 23.875], [6.194, 0.012, 19.863], [4.27, 9.124, 20.271], [0.789, 3.633, 22.385], [4.29, 8.884, 22.398], [7.783, 4.3, 20.197], [6.042, 5.048, 21.903], [2.492, 4.94, 19.782], [2.736, 4.574, 14.696], [4.013, 7.072, 16.835], [4.289, 3.632, 22.387], [7.993, 2.791, 14.243], [4.351, 2.684, 16.337], [6.041, 10.297, 21.913], [0.788, 4.998, 23.86], [7.787, 10.252, 23.874], [7.791, 4.999, 23.86], [2.54, 5.046, 21.904], [4.516, 1.118, 19.703], [0.804, 9.05, 20.269], [2.477, 0.014, 19.67], [7.787, 2.194, 23.916], [9.195, 6.809, 18.928], [7.787, 7.439, 23.918], [7.783, 1.159, 19.608], [6.038, 6.294, 23.49], [7.784, 8.14, 18.206], [4.287, 2.192, 23.918], [0.789, 8.886, 22.4], [9.37, 3.082, 16.214], [3.091, 5.986, 13.324], [2.54, 2.518, 22.103], [9.539, 7.771, 22.108], [7.789, 8.885, 22.399], [9.538, 10.298, 21.918], [5.952, 5.083, 19.751], [6.038, 7.771, 22.107], [2.538, 10.299, 21.915], [9.538, 6.293, 23.49], [9.537, 1.051, 23.499], [2.539, 6.294, 23.49], [6.34, 6.83, 18.856], [9.657, 4.921, 19.629], [0.789, 2.194, 23.914], [9.488, 0.149, 19.861], [6.038, 1.047, 23.497], [5.683, 4.144, 18.018], [0.478, 7.958, 18.576], [6.012, 9.316, 18.209], [2.738, 1.211, 17.987], [1.074, 6.194, 19.249], [7.675, 5.551, 13.596], [5.978, 0.875, 14.638], [9.538, 2.519, 22.104], [4.293, 10.25, 23.872], [9.485, 9.399, 18.262], [4.29, 4.998, 23.86], [4.302, 3.764, 20.243], [4.053, 6.285, 19.757], [0.741, 1.019, 19.724], [4.5, 7.883, 18.665], [9.54, 5.046, 21.902], [6.037, 2.519, 22.104], [7.788, 3.633, 22.385], [2.54, 7.772, 22.108], [3.065, 10.333, 14.971], [4.252, 2.643, 18.376], [2.539, 1.049, 23.498], [7.778, 9.108, 20.282], [0.789, 7.438, 23.919], [9.8, 4.736, 15.138], [0.794, 3.874, 20.305], [2.528, 1.662, 15.957], [4.461, 0.27, 13.153], [8.177, 9.502, 11.555], [9.557, 3.862, 17.974], [2.553, 8.447, 15.967], [0.517, 2.341, 15.441], [0.595, 7.712, 16.557], [0.803, 3.763, 13.673], [9.542, 6.887, 15.219], [7.966, 7.577, 16.368], [1.572, 5.362, 12.19], [1.174, 8.255, 12.052], [8.183, 1.434, 16.248], [8.31, 10.424, 14.028], [0.832, 4.175, 10.174], [4.365, 4.905, 16.248], [2.903, 4.138, 17.991], [2.505, 8.904, 18.257]]}, "structure_after_r2SCAN": {"cell_angstrom": [10.5, 10.5, 29.0], "elements": "O Si Si O Si Si O O O O O O O O Si Si O Si O O Si O Si O O O O O O O O O Si Si Si Si O Si O O O O O O O O O Si Si Si O O Si O Si Si Si O O Si O Si O O O O O O O O Si O O O O Hf O Hf Hf O O Hf O O Hf O O O O O O O O O Hf O O O O Hf Hf O Hf Hf Hf O O Hf O Hf O O Hf Hf Hf O Hf O Hf Hf O Hf O O O O O O O O O O O O Hf O O Hf O O Hf Hf O O O O Eu Pr O O Eu O O Eu Eu O O Eu O O Pr Eu O O", "tags": "00111101010010011110101010000111100000111001111110000100010111100000100121211221211121122222111212121221122221222221121211111112212111122221121211111111111111111111", "positions_angstrom": [[3.792, 8.636, 7.467], [7.759, 6.128, 5.734], [9.766, 1.044, 9.191], [5.178, 6.136, 14.066], [0.044, 8.645, 8.717], [1.772, 1.087, 11.199], [2.529, 9.743, 5.538], [4.224, 5.517, 9.75], [0.84, 8.974, 7.342], [9.526, 7.44, 8.555], [9.82, 1.981, 7.87], [0.315, 0.647, 5.85], [5.043, 8.143, 9.817], [5.934, 2.507, 5.444], [5.158, 8.145, 8.209], [8.319, 9.125, 13.165], [6.926, 3.807, 11.98], [3.1, 1.66, 8.735], [0.549, 1.392, 10.123], [5.305, 6.587, 7.826], [7.536, 1.275, 14.778], [7.894, 6.068, 7.345], [4.706, 6.804, 10.685], [7.062, 10.428, 5.398], [6.021, 2.618, 9.881], [6.581, 5.103, 5.286], [7.075, 1.338, 7.596], [5.059, 8.904, 5.161], [7.426, 7.683, 5.325], [9.71, 8.296, 13.348], [7.047, 8.094, 13.463], [6.42, 0.028, 9.714], [5.954, 2.638, 11.502], [0.003, 4.905, 5.873], [1.467, 10.311, 6.623], [2.9, 5.617, 5.667], [6.392, 8.9, 7.466], [5.436, 4.038, 5.752], [3.539, 7.21, 11.733], [6.014, 6.462, 11.61], [8.553, 1.402, 10.208], [0.161, 3.307, 5.72], [8.515, 2.015, 5.547], [4.557, 2.577, 12.264], [1.847, 10.295, 12.164], [0.971, 8.37, 9.988], [2.569, 3.151, 8.983], [7.518, 0.336, 10.859], [6.055, 1.369, 8.832], [7.073, 1.446, 5.978], [10.377, 5.223, 7.472], [4.625, 1.343, 8.176], [3.629, 8.592, 5.832], [9.235, 5.041, 9.678], [6.535, 8.962, 5.827], [9.963, 1.967, 6.25], [4.356, 5.309, 8.091], [1.645, 2.432, 12.082], [9.2, 5.596, 5.152], [8.152, 4.026, 12.996], [3.08, 0.907, 10.228], [6.491, 6.559, 13.171], [9.622, 9.986, 8.911], [1.372, 5.433, 5.199], [4.016, 4.548, 5.08], [2.956, 5.472, 7.293], [5.168, 4.098, 7.367], [2.117, 0.875, 7.697], [9.604, 3.943, 12.339], [3.246, 7.139, 5.26], [9.157, 5.873, 8.325], [6.658, 1.172, 11.968], [4.41, 7.53, 23.968], [2.21, 7.389, 14.123], [0.912, 10.344, 23.923], [6.332, 0.079, 19.922], [4.395, 9.21, 20.331], [0.912, 3.724, 22.433], [4.412, 8.976, 22.446], [7.908, 4.399, 20.267], [6.164, 5.139, 21.951], [2.611, 5.01, 19.826], [2.865, 4.474, 14.713], [4.17, 7.182, 16.909], [4.411, 3.723, 22.435], [8.048, 2.828, 14.172], [4.582, 2.744, 16.462], [6.164, 10.389, 21.961], [0.911, 5.09, 23.908], [7.909, 10.343, 23.922], [7.914, 5.091, 23.908], [2.662, 5.138, 21.952], [4.686, 1.203, 19.786], [0.912, 9.119, 20.328], [2.606, 0.083, 19.738], [7.909, 2.286, 23.964], [9.329, 6.895, 19.01], [7.909, 7.53, 23.966], [7.922, 1.212, 19.667], [6.16, 6.386, 23.538], [7.905, 8.209, 18.297], [4.409, 2.284, 23.966], [0.912, 8.978, 22.448], [9.373, 3.16, 16.298], [3.167, 5.909, 13.345], [2.662, 2.609, 22.151], [9.662, 7.863, 22.156], [7.911, 8.977, 22.447], [9.66, 10.39, 21.966], [6.075, 5.186, 19.837], [6.16, 7.863, 22.155], [2.661, 10.39, 21.964], [9.661, 6.384, 23.538], [9.66, 1.142, 23.547], [2.661, 6.385, 23.538], [6.466, 6.925, 18.971], [9.778, 5.009, 19.692], [0.911, 2.286, 23.963], [9.621, 0.199, 19.922], [6.161, 1.138, 23.545], [5.844, 4.241, 18.118], [0.601, 8.028, 18.643], [6.144, 9.38, 18.279], [2.9, 1.296, 18.096], [1.208, 6.256, 19.263], [7.757, 5.568, 13.545], [5.987, 0.975, 14.612], [9.66, 2.611, 22.152], [4.415, 10.342, 23.92], [9.6, 9.458, 18.325], [4.412, 5.089, 23.908], [4.426, 3.855, 20.307], [4.167, 6.354, 19.794], [0.87, 1.07, 19.78], [4.629, 7.961, 18.738], [9.662, 5.138, 21.95], [6.159, 2.61, 22.152], [7.91, 3.725, 22.434], [2.662, 7.864, 22.156], [3.108, 10.525, 14.977], [4.43, 2.725, 18.471], [2.661, 1.14, 23.546], [7.908, 9.182, 20.344], [0.911, 7.53, 23.967], [9.801, 4.755, 15.167], [0.915, 3.968, 20.359], [2.63, 1.866, 16.061], [4.415, 0.473, 13.126], [8.176, 9.567, 11.59], [9.64, 3.979, 18.027], [2.698, 8.572, 15.988], [0.506, 2.384, 15.588], [0.715, 7.824, 16.632], [0.826, 3.717, 13.732], [9.659, 6.958, 15.273], [8.051, 7.59, 16.473], [1.616, 5.353, 12.22], [1.23, 8.193, 12.076], [8.155, 1.551, 16.248], [8.324, 10.484, 14.058], [0.768, 4.086, 10.262], [4.56, 4.988, 16.3], [3.038, 4.182, 18.047], [2.628, 8.982, 18.342]]}, "notes_on_the_results": {"known_limit": "Where our DFT code holds a lanthanide's 4f shell in the core, it uses pslibrary's PAW files with an added f projector. That projector was set by agreement with VASP, so a repeat in VASP isn't wholly independent. "}, "run_times": ["melt and quench of 2 cells with the learned potential PET-MAD, 64 runs (164 atoms): 2,054 to 5,279 s each on 4 vCPUs (AMD EPYC, Intel Xeon).", "r²SCAN relaxation in VASP, 128 runs (164 atoms): 1,186 to 5,922 s each on 16 vCPUs (AMD EPYC, Intel Xeon).", "HSE06 single point in VASP, 4 runs (164 atoms): 1,214 to 2,394 s each on 16 vCPUs (AMD EPYC)."]}